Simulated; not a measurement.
{"formula": "RbKTiO3", "space_group": "P2_1/m", "property": "spin–orbit splittings at the band edges", "method": {"name": "r²SCAN with spin–orbit coupling", "program": "dft", "known_error": "In our tests on 11 semiconductors with no atom heavier than tellurium, r²SCAN's split-off energies were typically 5% under the measured ones (in Carrier and Wei, arXiv:cond-mat/0403409), while its gaps are usually too narrow, and its spin splittings have had only one test against measurement (Sakano et al., arXiv:1205.3005)."}, "notes": ["The bands, and so the gap, were made self-consistent with spin–orbit coupling, with no atom moved.", "The crystal has an inversion, which with time reversal keeps every level twofold, so no band's spins are split.", "Coordinates of k are in the reciprocal axes of the conventional cell.", "The remaining notes are on the crystal's structure and ground state.", "In a wide-gap oxide of Ti, V, Nb, Ta, Mo or W, the gap in r²SCAN is typically 0 to 15% below the measured edge of absorption, by our tests."], "values": {"r²SCAN_gap_without_the_coupling_eV": 4.06, "r²SCAN_gap_with_the_coupling_eV": 4.06, "valence_top_at": "near k = (0.33, 0, −0.33)", "conduction_bottom_at": "zone-boundary point k = (0.5, 0, −0.5)", "valence_spin_splitting_meV": 0, "valence_spin_splitting_coefficient_α_eV_Å": 0, "conduction_spin_splitting_meV": 0, "conduction_spin_splitting_coefficient_α_eV_Å": 0}, "structure": {"cell": {"a": 6.155, "b": 5.481, "c": 6.333, "beta": 110.9}, "sites": [["Rb", "2e", 0.1939, 0.25, 0.0108], ["K", "2e", 0.5208, 0.25, 0.6849], ["Ti", "2e", 0.9224, 0.25, 0.4123], ["O", "2e", 0.6979, 0.25, 0.145], ["O", "4f", 0.1458, 0.0006, 0.4015]], "relaxed_in": "r²SCAN", "starting_structure": "a calculated one from the Alexandria database"}, "ground_state": {"method": "r²SCAN", "program": "dft", "energy_above_hull_meV_per_atom": 0, "magnetic_order": "none"}, "notes_on_the_results": {"notes": ["Without the coupling, neither edge is a threefold level that lies clear of the other bands, so no split-off energy is given."]}, "run_times": {"this_property": ["r²SCAN+SOC single point with band energies (12 atoms, 60 k-points, with a search for the band edges over many further k-points): 12 s on 16 vCPUs (Intel Xeon)."]}}